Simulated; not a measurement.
{"formula": "WMo3", "space_group": "Cmcm", "property": "orbital make-up of the electronic states", "method": {"name": "r²SCAN, with Löwdin's projections of the states", "program": "our DFT code", "known_error": "In our tests on 61 crystals, our DFT code and VASP agreed within 0.05 eV on a centre and 1 point on a share nine times in ten, but another choice of orbitals often changes a share by 10 to 60% of itself, and typically moves a centre by 0.1 eV, or by 0.3 for an early metal's d and 0.7 for a metal's p."}, "notes": ["Our DFT code projects the states on free atoms' orbitals, made orthogonal by Löwdin's method, and our own script averages over energy, so counts and shares are approximate.", "A shell's centre is the mean energy of the middle 80% of its filled states, over all its element's atoms, and its marks are the means around their 10% and 90% points. Its count includes its share of the bonds, so a formally empty shell has one too.", "Energies are from the Fermi level, and states are counted down to −17 eV. A shell may have gaps between its marks, so its centre is a mean and needn't be a level. Weight in a distant band can pull a mark far out, and the centre too.", "Densities of states are of both spins, and are converged to about 5%, except beside narrow peaks and in dips. Those at the Fermi level are averaged over about 0.1 eV, so beside a steep edge they take in its tail.", "The rest of the states lies in shells that aren't named, such as most elements' outer s, or in no orbital, as between the atoms. Most metals' empty p shells aren't projected on, so their neighbours' counts and shares take in part of that weight.", "These states are calculated without spin–orbit coupling, which would split W 5d."], "values": {"filled_shells": {"W 5d": {"electrons_per_atom": 4.8, "centre_eV": -3.05, "lower_mark_eV": -4.9, "upper_mark_eV": -1.2}, "Mo 4d": {"electrons_per_atom": 5.2, "centre_eV": -2.99, "lower_mark_eV": -4.9, "upper_mark_eV": -1.1}}, "states_at_the_fermi_level_per_eV_per_atom": 0.49, "mean_states_per_eV_per_atom_in_ranges_from_the_fermi_level": {"−1.5 to 0 eV": 0.56, "−0.3 to 0 eV": 0.56, "0 to 0.3 eV": 0.46, "0 to 1.5 eV": 0.85}, "shares_at_the_fermi_level_percent": {"Mo 4d": 69, "W 5d": 17, "the rest": 14}, "states_at_the_fermi_level_per_eV_per_atom_of_its_element": {"W 5d": 0.34, "Mo 4d": 0.45}}, "structure": {"cell": {"a": 6.311, "b": 8.927, "c": 4.462}, "sites": [["W", "4c", 0, 0.1243, 0.25], ["Mo", "4c", 0, 0.6257, 0.25], ["Mo", "8g", 0.2496, 0.375, 0.25]], "relaxed_in": "r²SCAN", "starting_structure": "a calculated one from the Alexandria database"}, "ground_state": {"method": "r²SCAN", "program": "our DFT code", "energy_above_hull_meV_per_atom": 3, "magnetic_order": "none"}, "notes_on_the_results": {"notes": ["Within 1.5 eV of the Fermi level the density of states, per eV and atom and averaged over about 0.1 eV, is highest (1.17) at the lower end of that range. Within 1.5 eV of the Fermi level it is lowest (0.37) at −0.60 eV."]}, "run_times": {"this_property": ["Our DFT code, r²SCAN single point with density of states (8 atoms, 392 k-points, 2,535-point k-mesh for the density of states): 20 s on 16 vCPUs (AMD EPYC)."]}}